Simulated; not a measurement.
{"formula": "ZrTiO4", "space_group": "Cmmm", "property": "spin–orbit splittings at the band edges", "method": {"name": "r²SCAN with spin–orbit coupling", "program": "dft", "known_error": "In our tests on 11 semiconductors with no atom heavier than tellurium, r²SCAN's split-off energies were typically 5% under the measured ones (in Carrier and Wei, arXiv:cond-mat/0403409), while its gaps are usually too narrow, and its spin splittings have had only one test against measurement (Sakano et al., arXiv:1205.3005)."}, "notes": ["The bands, and so the gap, were made self-consistent with spin–orbit coupling, with no atom moved.", "The crystal has an inversion, which with time reversal keeps every level twofold, so no band's spins are split.", "Coordinates of k are in the reciprocal axes of the conventional cell.", "The remaining notes are on the crystal's structure and ground state.", "The gap in r²SCAN is typically 20 to 30% too narrow, by our tests."], "values": {"r²SCAN_gap_without_the_coupling_eV": 2.51, "r²SCAN_gap_with_the_coupling_eV": 2.51, "valence_top_at": "Γ", "conduction_bottom_at": "zone-boundary point k = (0, 1, 0)", "valence_spin_splitting_meV": 0, "valence_spin_splitting_coefficient_α_eV_Å": 0, "conduction_spin_splitting_meV": 0, "conduction_spin_splitting_coefficient_α_eV_Å": 0}, "measured": ["Measured on ZrTiO4 (alloy, Pbcn): band gap 3.65 eV (diffuse reflectance at room temperature)."], "structure": {"cell": {"a": 6.648, "b": 6.724, "c": 3.119}, "sites": [["Zr", "2a", 0, 0, 0], ["Ti", "2c", 0.5, 0, 0.5], ["O", "4h", 0.2059, 0, 0.5], ["O", "4i", 0, 0.3143, 0]], "relaxed_in": "r²SCAN", "starting_structure": "a calculated one from the Alexandria database"}, "ground_state": {"method": "r²SCAN", "program": "dft", "energy_above_hull_meV_per_atom": 79, "magnetic_order": "none"}, "notes_on_the_results": {"notes": ["Without the coupling, neither edge is a threefold level that lies clear of the other bands, so no split-off energy is given.", "The remaining notes are on the crystal's structure and ground state.", "Another structure of this formula, one from Alexandria in space group P2/c, lies 74 meV per atom below the crystal."]}, "run_times": {"this_property": ["r²SCAN+SOC single point with band energies (6 atoms, 128 k-points, with a search for the band edges over many further k-points): 8 s on 16 vCPUs (AMD EPYC)."]}}